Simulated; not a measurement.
{"formula": "Pb2Rh2O7", "space_group": "Fd-3m", "property": "spin–orbit splittings at the band edges", "method": {"name": "r²SCAN with spin–orbit coupling", "program": "dft", "known_error": "In our tests on 11 semiconductors with no atom heavier than tellurium, r²SCAN's split-off energies were typically 5% under the measured ones (in Carrier and Wei, arXiv:cond-mat/0403409), while its gaps are usually too narrow, and its spin splittings have had only one test against measurement (Sakano et al., arXiv:1205.3005)."}, "notes": ["The bands, and so the gap, were made self-consistent with spin–orbit coupling, with no atom moved.", "The crystal has an inversion, which with time reversal keeps every level twofold, so no band's spins are split.", "Coordinates of k are in the reciprocal axes of the conventional cell."], "caution": "Some of these results are doubtful; see the notes after them.", "structure": {"origin_choice": 2, "cell": {"a": 10.164}, "sites": [["Pb", "16c", 0, 0, 0], ["Rh", "16d", 0.5, 0.5, 0.5], ["O", "8a", 0.125, 0.125, 0.125], ["O", "48f", 0.4169, 0.125, 0.125]], "relaxed_in": "r²SCAN", "starting_structure": "a calculated one from the Alexandria database"}, "values": {"r²SCAN_gap_without_the_coupling_eV": 0.62, "r²SCAN_gap_with_the_coupling_eV": 0.64, "valence_top_at": "near k = (0.92, 0, 0)", "conduction_bottom_at": "Γ", "valence_spin_splitting_meV": 0, "valence_spin_splitting_coefficient_α_eV_Å": 0, "conduction_spin_splitting_meV": 0, "conduction_spin_splitting_coefficient_α_eV_Å": 0}, "ground_state": {"method": "r²SCAN", "program": "dft", "energy_above_hull_meV_per_atom": 0, "magnetic_order": "none"}, "notes_on_the_results": {"notes": ["In so narrow a gap the coupling may have inverted the bands, which this calculation doesn't check.", "Without the coupling, neither edge is a threefold level that lies clear of the other bands, so no split-off energy is given.", "The remaining notes are on the crystal's structure and ground state.", "In our tests on compounds of Rh, Ir, Pd, Pt or Au with oxygen or a halogen, so narrow a gap in r²SCAN was typically 45 to 65% narrower than HSE06's, which may itself be too wide."]}, "run_times": {"this_property": ["r²SCAN+SOC single point with band energies (22 atoms, 4×4×4 k-mesh, with a search for the band edges over many further k-points): 11 s on 16 vCPUs (Intel Xeon)."]}}